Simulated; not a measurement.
{"formula": "Ag2SiS3", "space_group": "Cc", "property": "Pockels effect", "method": {"name": "r²SCAN perturbation theory for χ⁽²⁾, the Raman tensors, the Born charges and the vibrations at Γ, in a clamped cell at 0 K and at low optical frequency", "program": "The DFT code, with our own scripts for combining those by Veithen, Gonze and Ghosez's formula", "known_error": "In our tests on ten bulk crystals with gaps over 1.5 eV in r²SCAN, a main entry was typically 16% from the measured one and 0.6 to 1.3 times it, but three or four times off against films of AlN and GaN, and other entries were rougher."}, "notes": ["r is in Voigt's notation, with x along a, y along b and z normal to both. Symmetry gives the entries that aren't listed, and all change sign in the inverted crystal.", "Each largest value is over all polarisations of the light and directions of the field. The field's sense, which isn't given, is the one that makes r positive, and its parts' signs follow that.", "A field E changes the refractive index n by −n³rE/2.", "The electrons' and the ions' parts are given for the six largest entries only.", "The remaining notes are on the crystal's structure and ground state.", "r²SCAN puts Cu's and Ag's filled d levels too high, so such a compound's gap is typically 0.6 to 1.1 eV too narrow, and can close."], "caution": "The crystal's structure or ground state is in some doubt; see the notes after the results.", "structure": {"cell": {"a": 6.601, "b": 12.344, "c": 6.428, "beta": 103.86}, "sites": [["Ag", "4a", 0, 0.0999, 0], ["Ag", "4a", 0.0319, 0.2621, 0.5146], ["Si", "4a", 0.4778, 0.0792, 0.4841], ["S", "4a", 0.1036, 0.4399, 0.3373], ["S", "4a", 0.1292, 0.282, 0.9156], ["S", "4a", 0.1543, 0.0806, 0.4098]], "relaxed_in": "r²SCAN", "starting_structure": "a calculated one from the Open Quantum Materials Database"}, "values": {"largest_r_pm_per_V": 5.29, "largest_n3r_pm_per_V": 78.5, "largest_n3r_over_the_permittivity_along_the_field_pm_per_V": 8.55, "of_the_largest_r": {"light_polarised": "at θ = 72° from z and φ = 0° from x", "field": "at θ = 82° from z and φ = 0° from x", "electrons_part_pm_per_V": 1.32, "ions_part_pm_per_V": 3.96, "clamped_permittivity_along_the_field": 9.17, "vibrations_that_give_most": [{"frequency_cm-1": 107, "part_pm_per_V": 1.82, "kinetic_energy": "52% on Ag, 37% on S and 12% on Si"}, {"frequency_cm-1": 69, "part_pm_per_V": 0.89, "kinetic_energy": "77% on Ag and 16% on S"}, {"frequency_cm-1": 117, "part_pm_per_V": 0.56, "kinetic_energy": "39% on S, 36% on Ag and 25% on Si"}]}, "r_pm_per_V": {"r11": 4.54, "r21": -2.82, "r62": -2.31, "r51": 2.05, "r42": 2.02, "r23": 1.64, "r13": 1.08, "r33": -0.97, "r31": -0.82, "r53": -0.27}, "electrons_parts_pm_per_V": {"r11": 1.19, "r21": -1.22, "r62": -1.33, "r51": 0.47, "r42": 1.13, "r23": 1.08}, "ions_parts_pm_per_V": {"r11": 3.35, "r21": -1.59, "r62": -0.98, "r51": 1.59, "r42": 0.89, "r23": 0.55}, "refractive_indices_for_light_polarised": {"at θ = 78° from z and φ = 180° from x": 2.443, "at θ = 12° from z and φ = 0° from x": 2.501, "along b": 2.541}}, "ground_state": {"method": "r²SCAN", "program": "dft", "energy_above_hull_meV_per_atom": 14, "magnetic_order": "none"}, "notes_on_the_results": {"notes": ["The electrons' response keeps r²SCAN's own gap, which is about 1.9 eV on its k-mesh, though a mesh can miss the band edges. The cell is clamped, as above its acoustic resonances, so the part that a piezoelectric strain adds is left out.", "The product n³r is largest for about the same light and field as r.", "The ratio of n³r to the clamped permittivity along the field is largest for about the same light and field as r.", "The remaining notes are on the crystal's structure and ground state.", "Started from a learned potential's guess instead, DFT relaxes the crystal into another form, with space group Cc and 20.89 Å³ per atom, which is 10 meV per atom lower.", "Another structure of this formula, one from the Materials Project in space group P2_1/c, lies 11 meV per atom below the crystal."]}, "run_times": {"this_property": ["r²SCAN DFPT Raman tensors and χ⁽²⁾ with their ground state (12 atoms, 4×4×4 k-mesh, 6×6×6 k-mesh for the density and further k-points of its own for the field's response): 6.0 min on 16 vCPUs (Intel Xeon).", "r²SCAN DFPT Γ-point phonons, permittivity and Born charges with their ground state (12 atoms, 80 k-points, further k-points of its own for the field's response): 81 s on 16 vCPUs (AMD EPYC).", "Together these used 2.0 vCPU-hours."]}}